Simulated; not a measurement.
{"material": "amorphous Hf₅₈Y₃₃Si₉ oxynitride with 22% N", "nominal_atomic_percent": {"Hf": 21.86, "N": 13.71, "O": 48.6, "Si": 3.39, "Y": 12.44}, "how_its_cells_were_made": "The learned potential PET-MAD-S 1.6 cooled 6 melts of about 100 atoms (starting temperature 4300 to 4500 K) at 95 to 99 K/ps, with its pressure corrected to DFT's, to 45% of their starting temperature, and then to 300 K in a few ps. VASP, in r²SCAN+rVV10 without spin, then relaxed each glass's atoms and volume at 0 K. Springs kept the hot anions from pairing. So fast a quench leaves more disorder than a real glass has, and the composition may really crystallise or unmix.", "cell": "Number 5 of 6. One cell's values scatter about the glass's.", "atoms_in_the_cell": {"Hf": 21, "N": 13, "O": 48, "Si": 3, "Y": 13}, "structure": {"method": "A learned potential's quench, last relaxed in r²SCAN+rVV10 by our DFT code.", "cubic_cell_side_angstrom": 10.807, "positions_angstrom": {"Hf": [[4.11, 2.37, 5.33], [1.78, 1.07, 8.05], [4.93, 0.23, 3.1], [2.84, 5.44, 2.44], [9.93, 9.11, 3.14], [8.1, 6.88, 4.81], [7.83, 7.68, 1.5], [1.69, 1.55, 2.37], [2.08, 8.49, 2.26], [7.29, 10.56, 5.39], [3.15, 3.42, 0.02], [5.13, 1.89, 8.14], [3.65, 10.7, 10.81], [2.46, 4.68, 8.1], [7.0, 0.1, 0.58], [10.16, 1.08, 5.28], [10.45, 5.43, 2.76], [5.06, 7.81, 3.87], [8.53, 4.89, 10.26], [8.62, 1.18, 8.4], [3.86, 8.03, 8.02]], "N": [[6.71, 0.62, 7.36], [4.14, 6.07, 7.9], [7.94, 10.14, 9.41], [1.26, 6.48, 1.72], [8.48, 9.66, 1.61], [1.93, 2.88, 9.13], [5.29, 9.73, 1.32], [3.15, 1.28, 3.89], [9.32, 7.14, 2.85], [6.64, 6.83, 2.94], [3.64, 1.12, 7.07], [5.45, 0.43, 9.74], [3.73, 6.28, 4.13]], "O": [[5.67, 3.2, 6.74], [3.88, 7.43, 1.67], [9.47, 2.9, 6.11], [7.41, 5.08, 5.69], [0.16, 1.3, 1.03], [8.59, 7.13, 6.8], [1.4, 5.01, 3.84], [0.05, 2.46, 3.58], [0.33, 8.95, 1.31], [1.87, 7.81, 8.6], [6.9, 4.52, 0.43], [10.36, 8.6, 9.03], [9.11, 0.12, 6.66], [8.73, 3.2, 8.91], [6.44, 1.29, 2.06], [1.89, 3.51, 1.65], [8.37, 1.05, 4.24], [7.99, 3.76, 3.19], [10.42, 5.13, 9.36], [10.54, 1.03, 8.94], [2.15, 10.68, 9.59], [3.02, 3.93, 6.18], [5.2, 3.76, 4.24], [2.41, 10.43, 1.63], [9.91, 5.49, 4.82], [4.63, 3.46, 9.39], [3.9, 8.6, 10.16], [9.78, 4.2, 1.13], [3.2, 8.42, 6.22], [0.88, 5.16, 7.0], [6.06, 9.68, 4.08], [1.12, 10.06, 7.21], [7.4, 5.7, 8.8], [0.32, 10.72, 3.9], [8.58, 9.03, 4.69], [8.9, 6.89, 10.75], [4.31, 4.72, 1.13], [8.54, 1.42, 0.07], [2.47, 5.34, 10.06], [6.13, 7.39, 0.08], [6.09, 7.37, 5.52], [5.87, 8.83, 8.16], [3.56, 1.68, 0.94], [5.78, 1.19, 4.81], [3.59, 9.34, 3.6], [1.1, 1.59, 6.12], [1.08, 8.34, 3.95], [0.26, 7.79, 6.51]], "Si": [[6.41, 10.31, 8.64], [0.65, 8.61, 7.79], [4.86, 8.25, 0.63]], "Y": [[1.73, 6.77, 5.39], [5.41, 5.45, 9.84], [2.25, 10.22, 5.2], [6.15, 4.65, 2.47], [8.98, 2.16, 2.2], [8.1, 7.87, 8.69], [10.16, 10.3, 10.7], [0.79, 3.67, 5.35], [10.74, 2.88, 10.21], [5.16, 5.37, 5.94], [9.28, 5.06, 7.12], [0.67, 6.79, 10.33], [7.32, 3.0, 5.1]]}}, "density": {"method": "The volume that VASP's r²SCAN+rVV10 gave after the learned potential's quench.", "known_error": "It was 4% from the measured density (root mean square) in 45 oxide glasses and dense films.", "g_per_cm3": 7.81}, "thermal_conductivity": {"method": "Calculated by the harmonic theory of Allen and Feldman, in r²SCAN+rVV10 without spin, by our plane-wave PAW DFT code. That relaxed the cell's atoms again at its volume, to 0.003 eV/Å, and found its force constants by perturbation theory, at 500 eV and Γ. They were interpolated to 4×4×4 wavevectors, with the long-ranged forces of the Born charges. A mode's diffusivity sums its couplings to the others by the heat flux, and we gave that sum's delta function a Gaussian's standard deviation of 1.1 meV, which is four spacings of the lower half of the modes. The modes have Bose–Einstein statistics, and the structure is frozen at every temperature. Anharmonicity, the long free paths of sound waves, any electrons' heat and a film's interfaces are left out.", "known_error": "It usually reads low, and it failed its check on films. For about 55 bulk oxide glasses at room temperature, it gave a median 0.8 of the measured value, and 0.65 to 1.1 for eight in ten. About a quarter of those were measured as diffusivities, which we multiplied by our own heat capacities. For 19 oxide and nitride films the median was 0.8 too, but that range was 0.5 to 1.6, and it predicted the changes between one laboratory's films no better than assuming none. In–Zn and In–Ga–Zn oxides read 0.45 to 0.75, and no oxide of Hf or Zr could be checked. Other temperatures are nearly unchecked, and the cold values can be much lower still, as Si₃N₄'s was at 100 K.", "at_300_k_w_per_m_k": 0.812, "along_x_y_and_z_at_300_k_w_per_m_k": [0.849, 0.776, 0.812], "by_temperature_w_per_m_k": {"100 K": 0.415, "150 K": 0.568, "200 K": 0.679, "250 K": 0.757, "300 K": 0.812, "400 K": 0.879, "500 K": 0.916, "600 K": 0.938}}, "dielectric_response": {"method": "Perturbation theory in r²SCAN+rVV10 by our DFT code, on a shifted 2×2×2 mesh, with the ions' part from the harmonic modes at Γ. One soft mode can dominate that part in a cell.", "known_error": "These weren't themselves checked against measurements. In 356 oxide cells both constants were a median 2% above those of a method in VASP, whose static constant erred by about 25% against measured oxides. That one was 1.6 to 1.8 times too high for five of nine films with much La or Zr, and only 0.4 to 0.6 of the four highest measured constants, those of Nb₂O₅, SrTa₂O₆, LaLuO₃ and a bismuth borate.", "electronic_dielectric_constant": 4.74, "static_dielectric_constant": 21.2, "mean_born_charges_e": {"Hf": 4.8, "N": -3.05, "O": -2.52, "Si": 3.2, "Y": 3.88}}, "run_times": ["r²SCAN+rVV10 relaxation, perturbation theory with a field and Allen–Feldman sums in our DFT code (98 atoms): 714 s on 16 vCPUs (AMD EPYC)."]}